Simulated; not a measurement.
{"formula": "Zr4CoN2", "space_group": "Cmcm", "property": "plasma frequency and Fermi velocity", "method": {"name": "r²SCAN", "program": "The DFT code and BoltzTraP2 26.3.1", "known_error": "In our tests on 28 metals, its plasma frequencies missed the measured ones by 13% in the median and were mostly too high, most of all in the magnets Fe and FeSn, at 1.7 and 2.6 times the measured."}, "notes": ["BoltzTraP2 interpolated the bands from 615 irreducible k-points. The sums over the Fermi surface are at 300 K, without spin–orbit coupling. The plasma frequency is Drude's, unscreened. All electrons are taken to have one mean free path λ, which isn't calculated. Correlations that make electrons heavier are left out.", "These are the figures of the magnetic order that is given, and can change much with that order.", "The remaining notes are on the crystal's structure and ground state.", "r²SCAN can give a metal moments that are too large, or that the real one lacks, and can choose the wrong order."], "structure": {"cell": {"a": 3.273, "b": 11.01, "c": 11.67}, "sites": [["Zr", "4a", 0, 0, 0], ["Zr", "4c", 0, 0.4336, 0.25], ["Zr", "8f", 0, 0.2684, 0.6113], ["Co", "4c", 0, 0.1117, 0.25], ["N", "8f", 0, 0.3662, 0.0595]], "relaxed_in": "r²SCAN", "starting_structure": "a calculated one from the Alexandria database"}, "values": {"plasma_frequency_eV": 2.5, "rms_fermi_velocity_1e5_m_per_s": 2.92, "resistivity_times_mean_free_path_1e-16_ohm_m2": 25.2, "lowest_plasma_frequency_eV": 1.39, "highest_plasma_frequency_eV": 3.28, "resistivity_times_mean_free_path_along_best_axis_1e-16_ohm_m2": 15.9, "resistivity_times_mean_free_path_along_worst_axis_1e-16_ohm_m2": 70.8}, "ground_state": {"method": "r²SCAN", "program": "dft", "energy_above_hull_meV_per_atom": 1, "magnetic_order": "antiferromagnetic"}, "notes_on_the_results": {"notes": ["The plasma frequency is 3.28 eV along a, 2.48 along b and 1.39 along c, with a root mean square of 2.50. On their own k-mesh, these sums have 0.42 states per eV and atom at the Fermi level.", "The resistivity times λ is 15.9 × 10⁻¹⁶ Ω m² along a, 23.9 along b and 70.8 along c, with a harmonic mean of 25.2."]}, "run_times": {"this_property": ["r²SCAN single point with band energies, 8 runs (28 atoms, 270 k-points, spin-polarised): from 81 s (bands at 44 k-points) to 5.8 min (bands at 320 k-points) on 16 vCPUs (AMD EPYC), summing to 26 min.", "BoltzTraP2, band interpolation and Boltzmann transport, 4 runs (28 atoms, 24 bands): from 5 s (44 irreducible k-points) to 8 s (615 irreducible k-points) on 4 vCPUs (AMD EPYC), summing to 25 s.", "Together these used 6.9 vCPU-hours."]}}